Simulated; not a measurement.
{"formula": "Hf(BH4)4", "space_group": "P-43m", "property": "band gap", "method": {"name": "HSE06, without phonons or spin–orbit coupling, but for the values that name the coupling", "program": "dft", "known_error": "In our tests on crystals of molecules or rare-gas atoms, HSE06's gap was 2 to 4.6 eV narrower than our G₀W₀'s and 3.8 narrower than one measured band gap, though 0.3 above one edge of absorption."}, "notes": ["The change that spin–orbit coupling makes to the gap is from HSE06 made self-consistent with it."], "structure": {"cell": {"a": 5.74}, "sites": [["Hf", "1a", 0, 0, 0], ["B", "4e", 0.2293, 0.2293, 0.2293], ["H", "4e", 0.3485, 0.3485, 0.3485], ["H", "12i", 0.2606, 0.2606, 0.0171]], "relaxed_in": "r²SCAN+rVV10", "starting_structure": "a calculated one from the Materials Project"}, "values": {"band_gap_eV": 6.74, "gap_type": "direct", "valence_top_at": "M", "conduction_bottom_at": "M", "least_direct_gap_eV": 6.74, "band_gap_with_spin_orbit_eV": 6.71, "least_direct_gap_with_spin_orbit_eV": 6.71}, "ground_state": {"method": "r²SCAN+rVV10", "program": "dft", "energy_above_hull_meV_per_atom": 0, "band_gap_eV": 5.84, "band_gap_with_spin_orbit_eV": 5.8, "magnetic_order": "none"}, "run_times": {"this_property": ["HSE06 single point (21 atoms, 32 k-points): 8 s on 16 vCPUs (AMD EPYC).", "HSE06 single point with band energies (21 atoms, 3×3×3 k-mesh, bands at 1 k-point): 9 s on 16 vCPUs (AMD EPYC).", "HSE06+SOC single point with band energies (21 atoms, 3×3×3 k-mesh, bands at 1 k-point): 30 s on 16 vCPUs (AMD EPYC).", "Together these used 13 vCPU-minutes."]}}